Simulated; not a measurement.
{"formula": "Ba8Au5Ge", "space_group": "I-4", "property": "orbital make-up of the electronic states", "method": {"name": "r²SCAN, with Löwdin's projections of the states", "program": "our DFT code", "known_error": "In our tests on 61 crystals, our DFT code and VASP agreed within 0.05 eV on a centre and 1 point on a share nine times in ten, but another choice of orbitals often changes a share by 10 to 60% of itself, and typically moves a centre by 0.1 eV, or by 0.3 for an early metal's d and 0.7 for a metal's p."}, "notes": ["Our DFT code projects the states on free atoms' orbitals, made orthogonal by Löwdin's method, and our own script averages over energy, so counts and shares are approximate.", "A shell's centre is the mean energy of the middle 80% of its filled states, over all its element's atoms, and its marks are the means around their 10% and 90% points. Its count includes its share of the bonds, so a formally empty shell has one too.", "Energies are from the Fermi level, and states are counted down to −12 eV, or −17 for Ba 5p, Ge 4s and Ge 4p. A shell may have gaps between its marks, so its centre is a mean and needn't be a level. Weight in a distant band can pull a mark far out, and the centre too.", "Densities of states are of both spins, and are converged to about 5%, except beside narrow peaks and in dips. Those at the Fermi level are averaged over about 0.1 eV, so beside a steep edge they take in its tail.", "The rest of the states lies in shells that aren't named, such as most elements' outer s, or in no orbital, as between the atoms. Most metals' empty p shells aren't projected on, so their neighbours' counts and shares take in part of that weight.", "The empty d shell of Ba is projected on for the shares, and not for the counts.", "The d shell of Ba is wide enough to take in part of the neighbours' states, so its weight at the Fermi level can be too high.", "These states are calculated without spin–orbit coupling, which would split Au 5d and Ba 5p."], "values": {"filled_shells": {"Ba 5p": {"electrons_per_atom": 6.0, "centre_eV": -14.38, "lower_mark_eV": -14.7, "upper_mark_eV": -14.1}, "Au 5d": {"electrons_per_atom": 9.9, "centre_eV": -4.7, "lower_mark_eV": -4.9, "upper_mark_eV": -4.6}, "Ge 4s": {"electrons_per_atom": 1.8, "centre_eV": -7.35, "lower_mark_eV": -7.5, "upper_mark_eV": -6.4}, "Ge 4p": {"electrons_per_atom": 4.3, "centre_eV": -1.08, "lower_mark_eV": -2.3, "upper_mark_eV": -0.3}}, "states_at_the_fermi_level_per_eV_per_atom": 0.74, "mean_states_per_eV_per_atom_in_ranges_from_the_fermi_level": {"−1.5 to 0 eV": 0.61, "−0.3 to 0 eV": 0.68, "0 to 0.3 eV": 0.85, "0 to 1.5 eV": 1.09}, "shares_at_the_fermi_level_percent": {"Ba 5d": 65, "Ge 4p": 8, "Au 5d": 2, "the rest": 25}, "states_at_the_fermi_level_per_eV_per_atom_of_its_element": {"Ba 5d": 0.84, "Au 5d": 0.034, "Ge 4s": 0.012, "Ge 4p": 0.86}}, "structure": {"cell": {"a": 10.127, "c": 10.007}, "sites": [["Ba", "8g", 0.0622, 0.1856, 0.3111], ["Ba", "8g", 0.061, 0.3169, 0.9503], ["Au", "2a", 0, 0, 0], ["Au", "8g", 0.113, 0.2525, 0.6283], ["Ge", "2c", 0, 0.5, 0.25]], "relaxed_in": "r²SCAN", "starting_structure": "a calculated one from the Alexandria database"}, "ground_state": {"method": "r²SCAN", "program": "our DFT code", "energy_above_hull_meV_per_atom": 39, "magnetic_order": "none"}, "notes_on_the_results": {"notes": ["Within 1.5 eV of the Fermi level the density of states, per eV and atom and averaged over about 0.1 eV, is highest (1.40) at +0.65 eV. Within 1.5 eV of the Fermi level it is lowest (0.11) at −0.90 eV."]}, "run_times": {"this_property": ["Our DFT code, r²SCAN single point with density of states, 2 runs (14 atoms, 5×5×5 k-mesh, 9×9×9 k-mesh for the density of states): 2.5 to 2.6 min each on 16 vCPUs (Intel Xeon).", "Of these, the runs added for the analysis of the shells (methods run: r²SCAN) used 39 vCPU-minutes.", "Of these, the runs added for the analysis of the Fermi level (methods run: r²SCAN) used 42 vCPU-minutes.", "A calculation may also rest on runs that weren't added for it."]}}